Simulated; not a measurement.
{"step": "Hf(NH)Cl* → Hf(HCl)N*", "face": "HfN(100)", "about": "Part of a network of reactions for the thermal atomic layer deposition of HfN on itself. The slab was cut from the crystal at rev-vdW-DF2's lattice (a = 4.529 Å), and is 6.9 Å thick, with its lowest 50% of atoms held and Hf and N outermost. In rev-vdW-DF2 it had the lowest surface energy of 6 endings with the film's own formula, of 6 low-index faces that aren't polar, each in its smallest cell. In rev-vdW-DF2's tests of this slab with Cl, CO and an adatom, a finer k-mesh than the energies' moved an energy of adsorption by up to 0.02 eV (1.1%), a wider cell (where the site was the same) by 0.01 eV (0.6%), and more held layers by 0.07 eV (3.0%), where the percentages are of those energies' mean size. Its low work function can bring the program's warning of density in the vacuum, but 7.5 Å more vacuum moved the energies of NH₃, NH₂ and Br by at most 0.001 eV (0.1% of their binding). Vibrations are taken on a rigid slab, so by the reduced mass the stretch of a bond to one of its N, other than H's, can be a quarter or more too low.", "method": "Plane-wave PAW DFT in our DFT code. rev-vdW-DF2 made the structures and vibrations, from starts that learned potentials proposed, and r²SCAN+rVV10, optB88-vdW and RPBE are single points on those structures. optB88-vdW is close kin to rev-vdW-DF2, so their agreement shows little, and RPBE has no dispersion, so it binds large fragments too weakly. A star marks what is adsorbed. Each fragment is alone in its cell on a clean face, where a film that grows is crowded and rough. Energies are electronic, with no zero-point energy unless they say so. The slab is Hf40N40, with its lowest 40 atoms held, in a cell of 1.03 nm² by 25 Å, with a dipole correction. Its k-mesh is 2×2 shifted for structures and 3×3 for energies, which are extrapolated from a Gaussian smearing of 0.2 eV. Each energy had a search for lower electronic states. rev-vdW-DF2's also tested for a magnet, and the other methods have spin only where it found one. Wavenumbers are with the slab held still, so by the reduced mass the stretch of a bond to one of its atoms is too low, by up to about half where that atom is much the lighter. Reactants and products are each at their lowest found, and apart, from runs that aren't among those timed here. Atoms count as bonded within 1.22 times the sum of their covalent radii plus 0.1 Å, and hollows of different stacking aren't told apart.", "search": "The learned potential PET-MAD began 36 scans and 80 guesses with the bonds half made, and refined the lowest. DFT tried 1 of the lowest paths, and a lower one may exist. Moves between sites and conformers are taken to be faster than the step. One calculator jumped between all these structures, which is the likely cause of any warning on its trajectory's energy.", "known_errors": ["Against 15 barriers of small molecules on Ru, Rh, Ir and NiAl, derived from measurements (three are those of functionals that match molecular beams, one of them RPBE), the mean absolute error was 0.41 eV (46% of the mean size) in rev-vdW-DF2, 0.50 (55%) in r²SCAN+rVV10, 0.35 (39%) in optB88-vdW and 0.16 (18%) in RPBE. On average rev-vdW-DF2 put the 7 from the gas 0.56 eV (77%) too low, the 5 splittings on the surface 0.29 eV (31%) too low and the 3 recombinations 0.28 eV (22%) too high. In rev-vdW-DF2, 29 differences between them of over 0.2 eV (0.87 on average) were 58% off, and 86% had the right sign. So rev-vdW-DF2 missed our pass mark (0.2 eV and 25%, with differences under 50% off and 85% right in sign). RPBE met it. Trends between faces are barely tested. No measured case had a halogen, a precursor or a large ligand, or was on Mo or a silicide.", "In all 26 whole reactions that were checked against tabulated enthalpies (of metal halides, carbonyls and RuO₄), all four methods put the way from the gaseous precursor to the film too far uphill, by a mean 1.6 to 1.9 eV a molecule (47% to 57% of the mean size). Their spread doesn't show this error, and how it's shared among the steps is unknown.", "A random 162 steps were searched again on PET-MAD alone, about three times as hard and from another seed. In rev-vdW-DF2 its top was over 0.1 eV lower (about 14% of a typical barrier) in 24, and that much higher in 11. Only 10 of the lower ones were converged saddles that lead to the products, and those were at most 0.5 eV lower.", "As a test of the program alone, VASP made r²SCAN+rVV10 single points on the same structures for 1099 steps of smaller fragments without spin. Its barriers differed from our DFT code's by a mean 0.004 eV (0.6% of their mean size), and by at most 0.03."], "outcome": "On the lowest proposed path DFT found no saddle, and its products relaxed straight back to the reactants. The path may rise further, so the barrier is a lower bound for it. The top is no stationary point: DFT relaxed it with its reacting coordinates held where PET-MAD's path was highest, and with springs on any other bond within the adsorbate that was about to part.", "in_rev-vdW-DF2": {"apart": {"Hf(NH)Cl*": "Hf to 4 Hf and 1 N; Cl to 1 Hf; N to 1 Hf"}, "along_the_path": {"before": {"eV_against_the_top_on_the_structures_mesh": -3.27, "parting_N3–H4_Å": 1.02, "forming_Cl2–H4_Å": 5.2, "bonded": "Hf to 4 Hf and 1 N; Cl to 1 Hf; N to 1 Hf"}, "top": {"eV_against_the_top_on_the_structures_mesh": 0.0, "parting_N3–H4_Å": 2.66, "forming_Cl2–H4_Å": 1.29, "bonded": "Hf to 4 Hf and 1 N; N to 1 Hf"}}, "at_the_top": {"bonds_to_the_slab_Å": {"Hf1–N(s)": [2.13], "Hf1–Hf(s)": [2.99, 3.18, 3.18, 3.27], "N3–Hf(s)": [2.01]}, "own_bonds_Å": {"Hf1–Cl2": 2.86, "Hf1–N3": 1.88, "Cl2–H4": 1.29}, "bader_charge_e": -0.41, "bader_charges_e": {"Hf1": 1.04, "Cl2": -0.35, "N3": -1.44, "H4": 0.33}, "work_function_eV": {"clean": 2.87, "with_it": 2.91}, "d_band_centre_of_the_bonded_atoms_when_clean_eV": 1.44, "largest_move_of_a_slab_atom_Å": 0.32, "wavenumbers_cm-1": "327i 207i 34 61 69 105 126 162 185 589 736 2788", "structure_Å": "Hf1 0.00 0.00 2.12; Cl2 0.04 -0.01 4.98; N3 -1.68 0.84 2.14; H4 -1.08 0.58 4.72; Hf(s) -0.96 -2.12 -0.05; Hf(s) 1.13 2.04 -0.05; Hf(s) -2.02 1.01 0.17; Hf(s) 2.15 -1.08 -0.10; N(s) 0.06 -0.03 -0.01"}}, "notes": ["Hf(HCl)N* has no energy, as it relaxed to HfHNCl*."], "run_times": ["a search for a fragment's poses with the learned potential PET-MAD (84 atoms): 436 s on 16 vCPUs (Intel Xeon).", "a search for a step's saddles with the learned potential PET-MAD (84 atoms): 533 s on 16 vCPUs (AMD EPYC).", "rev-vdW-DF2 search for a saddle and its ends in our DFT code, with the learned potential PET-MAD choosing the steps (84 atoms): 2,235 s on 16 vCPUs (Intel Xeon).", "rev-vdW-DF2 relaxation of a slab in our DFT code (80 atoms): 41 s on 16 vCPUs (AMD EPYC).", "rev-vdW-DF2 single point on a slab in our DFT code, with a search for lower electronic states, 3 runs (80 to 84 atoms): 50 to 641 s each on 16 vCPUs (AMD EPYC, Intel Xeon).", "r²SCAN+rVV10 single point on a slab in our DFT code, with a search for lower electronic states, 2 runs (80 to 84 atoms): 185 to 256 s each on 16 vCPUs (AMD EPYC, Intel Xeon).", "optB88-vdW single point on a slab in our DFT code, with a search for lower electronic states, 2 runs (80 to 84 atoms): 68 to 93 s each on 16 vCPUs (AMD EPYC, Intel Xeon).", "RPBE single point on a slab in our DFT code, with a search for lower electronic states, 2 runs (80 to 84 atoms): 60 to 75 s each on 16 vCPUs (AMD EPYC).", "rev-vdW-DF2 force constants of an adsorbate by finite differences in our DFT code (84 atoms): 706 s on 16 vCPUs (Intel Xeon)."]}